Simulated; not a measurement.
{"formula": "CaCuZn2", "space_group": "Cmcm", "property": "relaxed structure and formation energy", "method": {"name": "r²SCAN", "program": "dft", "known_error": "On alloys and other crystals with few anions or none in our tests, it missed measured formation enthalpies by 0.05 eV per atom and volumes by 1.5% on average. Its competing phases and elements may have used any of our builds. Put on one zero, their energies agreed within 0.13 meV per atom in nine of ten, but about one magnetic run in fifty ended in another state."}, "notes": ["A learned potential took the relaxation's first steps, and DFT finished it. No distortion of lower symmetry was looked for, except any that an order of spins or orbitals brings, so the crystal may be unstable against one.", "The hull is built from a list of measured and predicted phases of these elements, in the same method. Most of those were relaxed by a learned potential and then loosely by DFT, which in a few left the potential's cell as it was.", "In our tests the cohesive energies of 22 transition metals missed by 0.4 eV per atom on average, and a compound carries its elements' errors in proportion.", "The states at the Fermi level are averaged over about 0.1 eV.", "The formation energy is relative to fcc Ca, fcc Cu and hcp Zn.", "Our list of phases has no other structure of this formula, so none was compared."], "structure": {"cell": {"a": 4, "b": 10.201, "c": 7.222}, "sites": [["Ca", "4c", 0, 0.0515, 0.25], ["Cu", "4c", 0, 0.7723, 0.25], ["Zn", "8f", 0, 0.3337, 0.061]], "relaxed_in": "r²SCAN", "before_relaxation": {"source": "a calculated one from the Alexandria database", "space_group": "Cmcm", "cell": {"a": 4.076, "b": 10.09, "c": 7.325}, "sites": [["Ca", "4c", 0, 0.0564, 0.25], ["Cu", "4c", 0, 0.773, 0.25], ["Zn", "8f", 0, 0.343, 0.0594]]}}, "values": {"formation_energy_eV_per_atom": -0.237, "energy_above_hull_meV_per_atom": 22, "cohesive_energy_eV_per_atom": 2.47, "band_gap_eV": 0.0, "states_at_fermi_level_per_eV_per_atom": 0.41, "unenhanced_sommerfeld_coefficient_mJ_per_K2_per_mol_of_atoms": 0.96, "density_g_per_cm3": 5.28, "volume_Å3_per_atom": 18.42, "magnetic_order": "none", "dimensions_of_bonding": 3, "is_polar": false, "nearest_neighbours_Å": {"Cu–Zn": 2.49, "Ca–Cu": 2.85}, "neighbours": {"Ca": "3 Cu (1 at 2.85 and 2 at 3.01 Å) and 10 Zn (2 at 3.19, 4 at 3.23 and 4 at 3.29 Å)", "Cu": "6 Zn (2 at 2.49 and 4 at 2.50 Å) and 3 Ca (1 at 2.85 and 2 at 3.01 Å)", "Zn": "3 Cu (1 at 2.49 and 2 at 2.50 Å), 3 Zn (1 at 2.73 and 2 at 2.77 Å) and 5 Ca (1 at 3.19, 2 at 3.23 and 2 at 3.29 Å)"}, "shortest_distances_of_other_pairs_Å": {"Ca–Ca": 3.76}, "lowest_mixture_of_other_formulas": [{"formula": "CaZn2", "space_group": "Imma", "share_of_atoms": 0.5, "formation_energy_eV_per_atom": -0.318, "structure_is_from": "the Materials Project"}, {"formula": "Ca2Cu5Zn5", "space_group": "Pmmm", "share_of_atoms": 0.25, "formation_energy_eV_per_atom": -0.22, "structure_is_from": "Alexandria"}, {"formula": "Ca2Cu7Zn3", "space_group": "P2/m", "share_of_atoms": 0.25, "formation_energy_eV_per_atom": -0.181, "structure_is_by_analogy": true}], "energy_above_that_mixture_meV_per_atom": 22}, "notes_on_the_results": {"notes": ["The relaxed crystal is itself among the listed phases, one from Alexandria.", "No lower state came from starting with parallel spins."]}, "run_times": {"relaxation_and_ground_state": ["The learned potential PET-MAD, first guess at the structure, which DFT may not use (8 atoms): 14 s on 4 vCPUs (AMD EPYC).", "r²SCAN single point, 5 runs (8 atoms): from 9 s (240 k-points, light settings) to 19 s (600 k-points) on 4 vCPUs (AMD EPYC), summing to 63 s.", "r²SCAN relaxation, 2 runs (8 atoms): 14 s (300 k-points, 6 steps) and 14 s (600 k-points, 5 steps) on 16 vCPUs (AMD EPYC).", "r²SCAN single point with band energies (8 atoms, 288 k-points, bands at 286 k-points): 10 s on 16 vCPUs (AMD EPYC).", "Together these used 15 vCPU-minutes."]}}